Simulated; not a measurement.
{"formula": "YNiSb", "space_group": "F-43m", "property": "point defect", "of": {"defect": "As on Sb's site"}, "method": {"name": "HSE06 supercell at one k-point, with the atoms held where r²SCAN left them after a search in PBEsol, and corrected for its size", "program": "VASP 6.6.1, with our DFT code for the band gap and the permittivities, and pydefect 0.10.1 for the correction"}, "notes": ["An electron that might trap itself beside it wasn't sought. Only the nearest neighbours are listed, so longer bonds may be left out."], "caution": "The crystal's structure or ground state is in some doubt; see the notes after the results.", "structure": {"cell": {"a": 6.33}, "sites": [["Y", "4a", 0, 0, 0], ["Ni", "4c", 0.25, 0.25, 0.25], ["Sb", "4b", 0.5, 0.5, 0.5]], "relaxed_in": "r²SCAN", "starting_structure": "a measured one from the Crystallography Open Database"}, "values": {"host_band_gap_eV": 0.44, "stable_charges": [0], "transition_levels": []}, "ground_state": {"method": "r²SCAN", "program": "our DFT code", "energy_above_hull_meV_per_atom": 0, "magnetic_order": "none"}, "notes_on_the_results": {"notes": ["Charges from +2 to −2 were calculated, in a supercell of 48 atoms whose images lie 11.0 Å apart. There, at one mean-value k-point, away from Γ, VASP relaxed 15 defect structures with PBEsol, and then, with r²SCAN, the best at each charge that the defect held. A relaxation stops, often at its first step in the second functional, once it is predicted to gain under 4 meV more in the first or 8 meV in the second, and that gain is counted. One that runs out of steps may have up to 50 meV left. The size correction (after Kumagai and Oba) uses a static permittivity of 19.7.", "VASP then ran HSE06 on one of the defect's structures and on the perfect cell, with the atoms held. Those are the states that were stable in r²SCAN or might become so, and the hybrid hasn't tested any other charge. The valence-band top is the perfect cell's highest level, moved by r²SCAN's step from its k-point to the true top, and the gap of 0.4 eV is HSE06's by our DFT code. These values leave out spin–orbit coupling, which narrows the ground state's gap by 0.04 eV.", "The defect is neutral at every Fermi level, with no level found in the gap. No positive state was found to be stable in the gap. No negative state was found to be stable in the gap.", "Counting from the valence-band top, the study from r²SCAN's energies, in the same gap, has no level in the gap.", "At a charge of 0, it has 4 Ni at 2.72 Å and 6 Y at 3.11 Å, where Sb had 4 Ni at 2.74 Å and 6 Y at 3.17 Å.", "The remaining notes are on the crystal's structure and ground state.", "Without spin–orbit coupling, a narrow gap in r²SCAN of a compound of Sb, Te, Hg or Tl can be too wide as well as too narrow."], "on_the_method": {"known_error": "This sort of defect wasn't checked systematically, but donors' levels deeper than 0.1 eV were 0.3 eV from measured ones on average, and anion vacancies' 0.5 eV."}}, "run_times": {"this_property": ["Our DFT code, r²SCAN single point (3 atoms, 5×5×5 k-mesh): 6 s on 4 vCPUs (AMD EPYC).", "Our DFT code, HSE06 single point with band energies (3 atoms, 6×6×6 k-mesh, bands at 1 k-point): 15 s on 16 vCPUs (AMD EPYC).", "Our DFT code, r²SCAN single point with band energies (3 atoms, 7×7×7 k-mesh, bands at 4 k-points): 5 s on 4 vCPUs (AMD EPYC).", "Our DFT code, r²SCAN DFPT Γ-point phonons, permittivity and Born charges with their ground state (3 atoms, 7×7×7 k-mesh, further k-points of its own for the field's response): 22 s on 4 vCPUs (AMD EPYC).", "pydefect, finite-size charge corrections, 12 runs: 2 to 3 s each on 4 vCPUs (AMD EPYC), summing to 30 s.", "Its runs, timed or not, include those on the perfect crystal, and the semilocal search for the defect's structures."]}}